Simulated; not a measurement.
{"formula": "Ca3TeS2", "space_group": "Immm", "property": "orbital make-up of the electronic states", "method": {"name": "r²SCAN+rVV10, with Löwdin's projections of the states", "program": "our DFT code", "known_error": "In our tests on 61 crystals, our DFT code and VASP agreed within 0.05 eV on a centre and 1 point on a share nine times in ten, but another choice of orbitals often changes a share by 10 to 60% of itself, and typically moves a centre by 0.1 eV, or by 0.3 for an early metal's d and 0.7 for a metal's p."}, "notes": ["Our DFT code projects the states on free atoms' orbitals, made orthogonal by Löwdin's method, and our own script averages over energy, so counts and shares are approximate.", "A shell's centre is the mean energy of the middle 80% of its filled states, over all its element's atoms, and its marks are the means around their 10% and 90% points. Its count includes its share of the bonds, so a formally empty shell has one too.", "Energies are from the valence-band top, and states are counted down to −17 eV. A shell may have gaps between its marks, so its centre is a mean and needn't be a level. Weight in a distant band can pull a mark far out, and the centre too.", "The shares of the highest filled and the lowest empty state are means over any states that are degenerate with them. Those within 0.3 eV can differ, since a flatter band nearby can outweigh that state.", "The rest of the states lies in shells that aren't named, such as most elements' outer s, or in no orbital, as between the atoms. Most metals' empty p shells aren't projected on, so their neighbours' counts and shares take in part of that weight.", "The empty d shell of Ca is projected on for the shares, and not for the counts.", "The d shell of Ca is wide enough to take in part of the neighbours' states, so its weight in the filled states can be too high.", "These states are calculated without spin–orbit coupling, which would split Te 5p.", "The remaining notes are on the crystal's structure and ground state.", "The gap in r²SCAN+rVV10 is typically 20 to 30% too narrow, by our tests."], "values": {"filled_shells": {"Te 5s": {"electrons_per_atom": 1.8, "centre_eV": -10.17, "lower_mark_eV": -10.3, "upper_mark_eV": -9.9}, "Te 5p": {"electrons_per_atom": 5.4, "centre_eV": -1.66, "lower_mark_eV": -3.1, "upper_mark_eV": -0.7}, "S 3p": {"electrons_per_atom": 5.4, "centre_eV": -2.22, "lower_mark_eV": -3.1, "upper_mark_eV": -1.4}}, "shares_within_0.3_eV_of_the_valence_band_top_percent": {"Te 5p": 75, "S 3p": 15, "Ca 3d": 9, "the rest": 1}, "shares_within_0.3_eV_of_the_conduction_band_bottom_percent": {"Ca 3d": 91, "S 3p": 1, "Te 5p": 1, "the rest": 7}, "shares_of_the_highest_filled_state_percent": {"Te 5p": 76, "S 3p": 19, "Ca 3d": 4, "the rest": 1}, "shares_of_the_lowest_empty_state_percent": {"Ca 3d": 93, "the rest": 7}}, "structure": {"cell": {"a": 4.148, "b": 5.966, "c": 12.539}, "sites": [["Ca", "2a", 0, 0, 0], ["Ca", "4i", 0, 0, 0.3163], ["Te", "2d", 0.5, 0, 0.5], ["S", "4j", 0.5, 0, 0.165]], "relaxed_in": "r²SCAN+rVV10", "starting_structure": "a calculated one from the Alexandria database"}, "ground_state": {"method": "r²SCAN+rVV10", "program": "our DFT code", "energy_above_hull_meV_per_atom": 65, "magnetic_order": "none"}, "run_times": {"this_property": ["Our DFT code, r²SCAN+rVV10 single point with density of states, 2 runs (6 atoms, 7×7×7 k-mesh, 14×14×14 k-mesh for the density of states): 18 s each on 16 vCPUs (AMD EPYC).", "Of these, the runs added for the analysis of the shells (methods run: r²SCAN+rVV10) used 4.8 vCPU-minutes.", "Of these, the runs added for the analysis of the band edges (methods run: r²SCAN+rVV10) used 4.8 vCPU-minutes.", "A calculation may also rest on runs that weren't added for it."]}}